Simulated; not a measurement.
{"formula": "Ag6ReBr12", "space_group": "R-3", "property": "plasma frequency and Fermi velocity", "method": {"name": "r²SCAN+rVV10", "program": "The DFT code and BoltzTraP2 26.3.1", "known_error": "In our tests on 28 metals, its plasma frequencies missed the measured ones by 13% in the median and were mostly too high, most of all in the magnets Fe and FeSn, at 1.7 and 2.6 times the measured."}, "notes": ["BoltzTraP2 interpolated the bands from 586 irreducible k-points. The sums over the Fermi surface are at 300 K, without spin–orbit coupling. The plasma frequency is Drude's, unscreened. All electrons are taken to have one mean free path λ, which isn't calculated. Correlations that make electrons heavier are left out.", "These are the figures of the magnetic order that is given, and can change much with that order.", "The remaining notes are on the crystal's structure and ground state.", "Without a U, r²SCAN+rVV10 can turn an insulating oxide or halide with moments into a metal.", "The magnetic orders were compared without spin–orbit coupling, which is strong on Re, and can change which is lowest.", "r²SCAN+rVV10 can give a metal moments that are too large, or that the real one lacks, and can choose the wrong order."], "caution": "The crystal's structure or ground state is in some doubt; see the notes after the results.", "structure": {"cell": {"a": 11.925, "c": 12.329}, "sites": [["Ag", "18f", 0.0214, 0.2596, 0.6198], ["Re", "3a", 0, 0, 0], ["Br", "18f", 0.0102, 0.2035, 0.3808], ["Br", "18f", 0.0255, 0.1804, 0.8817]], "relaxed_in": "r²SCAN+rVV10", "starting_structure": "a calculated one from the Alexandria database"}, "values": {"plasma_frequency_eV": 0.8, "rms_fermi_velocity_1e5_m_per_s": 1.38, "resistivity_times_mean_free_path_1e-16_ohm_m2": 114, "lowest_plasma_frequency_eV": 0.51, "highest_plasma_frequency_eV": 0.91, "resistivity_times_mean_free_path_along_best_axis_1e-16_ohm_m2": 91.0, "resistivity_times_mean_free_path_along_worst_axis_1e-16_ohm_m2": 231, "spin_polarisation_of_current_percent": 81}, "ground_state": {"method": "r²SCAN+rVV10", "program": "dft", "energy_above_hull_meV_per_atom": 25, "magnetic_order": "ferromagnetic", "kind_of_order_is_decided_in_this_method": false}, "notes_on_the_results": {"notes": ["The plasma frequency is 0.91 eV in the ab plane and 0.51 along c, with a root mean square of 0.80.", "The resistivity times λ is 91.0 × 10⁻¹⁶ Ω m² in the ab plane and 231 along c, with a harmonic mean of 114.", "The mean plasma frequency is 0.76 eV for the majority spin and 0.25 eV for the minority spin, which add in squares. In these sums the two spins have 0.31 and 0.04 states per eV and atom, with root-mean-square velocities of 1.39 and 1.25 × 10⁵ m/s. With one relaxation time, the current's spin polarisation is 81%, in favour of the majority spin.", "The remaining notes are on the crystal's structure and ground state.", "The crystal's relaxation moved far from the starting structure.", "The crystal's strongest bonds, judged by their lengths, formed layers before its relaxation, and now form a three-dimensional network.", "The magnetic order is undecided, since the lowest states are too close to rank with confidence.", "The ground state's Fermi level lies about 0.4 eV below a gap of about 0.8 eV, with 2 holes between them for every 19 atoms."]}, "run_times": {"this_property": ["r²SCAN+rVV10 single point with band energies, 8 runs (19 atoms, 196 k-points, spin-polarised): from 29 s (bands at 32 k-points) to 2.2 min (bands at 320 k-points) on 16 vCPUs, summing to 10 min.", "BoltzTraP2, band interpolation and Boltzmann transport, 4 runs (19 atoms, 10 bands): from 2 s (32 irreducible k-points) to 3 s (586 irreducible k-points) on 4 vCPUs (AMD EPYC), summing to 9 s.", "Together these used 2.7 vCPU-hours."]}}